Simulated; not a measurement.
{"formula": "TiW7", "space_group": "Im-3m", "property": "phonon-limited electrical resistivity", "method": {"name": "Harmonic phonons and their coupling to the electrons by linear response in r²SCAN, without spin–orbit coupling, and then the Boltzmann equation, whose result our own script scales to the converged plasma energy", "program": "dft", "known_error": "In our tests it gave 0.35 to 1.6 times the measured resistivities of 37 compounds, and typically 0.85 times."}, "notes": ["The resistivity is the ordered model's. Scattering by disorder is left out, and can far outweigh the phonons', so the disordered alloy's may be many times higher.", "The mesh of phonons stands for a supercell 16 Å wide. The electrons' smearing of 0.4 eV, with which the phonons were calculated, can hide a weak charge-density wave.", "The wire is a square one along an edge of the cubic cell, whose walls scatter every electron diffusely. Wires in other directions may differ: in our two tests on cubic metals, they gave up to 7% more in NiAl, and about twice as much in ReO₃.", "Spin–orbit coupling is left out, which may matter with W.", "In our tests on 20 superconductors, λ in r²SCAN was typically 1.5 times the value inferred from experiment."], "structure": {"cell": {"a": 6.325}, "sites": [["Ti", "2a", 0, 0, 0], ["W", "6b", 0, 0.5, 0.5], ["W", "8c", 0.25, 0.25, 0.25]], "relaxed_in": "r²SCAN", "starting_structure": "an ordered model of a disordered alloy, made by putting other elements into a structure from the Materials Project or the Crystallography Open Database and relaxing it with the learned potential PET-OMat"}, "values": {"resistivity_300K_microohm_cm": 5.6, "resistivity_rise_300K_percent_per_K": 0.37, "resistivity_77K_microohm_cm": 0.72, "resistivity_of_8nm_wire_along_best_of_three_axes_300K_microohm_cm": 23, "current_weighted_mean_free_path_300K_nm": 24, "drude_lifetime_300K_fs": 26, "electronic_thermal_conductivity_by_wiedemann_franz_300K_W_per_m_K": 130, "plasma_energy_eV": 5.8, "root_mean_square_fermi_speed_1e6_m_per_s": 0.79, "states_of_both_spins_at_fermi_level_per_eV_per_atom": 0.33, "electron_phonon_coupling_lambda": 0.17, "transport_electron_phonon_coupling": 0.17, "phonon_energy_below_which_half_of_the_transport_coupling_lies_meV": 20, "phonon_energy_below_which_half_of_the_resistivity_at_77K_lies_meV": 19}, "ground_state": {"method": "r²SCAN", "program": "dft", "energy_above_hull_meV_per_atom": 7, "magnetic_order": "none"}, "notes_on_the_results": {"notes": ["In μΩ cm, the resistivity is 1207 times the transport coupling, λ_tr, over the square of the plasma energy in eV, times 0.94 for how fully 300 K excites the phonons, and times 0.99 for the rest: the current favours the states that scatter least, and the bands change within kT of the Fermi level. The rise with temperature and the value at 77 K are by Ziman's formula, which at 77 K lay 10 to 80% above the full Boltzmann equation in our tests.", "The mean free path isn't scaled to the converged plasma energy, and its convergence with the mesh for the Fermi surface wasn't checked. With an eighth of the points on the mesh for the Fermi surface, the resistivity comes out 6% higher, and the wire's differs by 10%. That is usually mostly the coarser mesh's own error, and no error bar. The full mesh's density of states is within 3% of the converged one. The phonons' own mesh wasn't refined. The phonons were calculated directly at none of the wavevectors that would double the primitive cell, so an instability there could be missed.", "The remaining notes are on the crystal's structure and ground state.", "The crystal lies 7 meV per atom above another structure of this formula, one from OQMD in space group P4/mmm."]}, "run_times": {"this_property": ["r²SCAN single point, 2 runs (8 atoms): 6 s (5×5×5 k-mesh) and 14 s (9×9×9 k-mesh) on 4 vCPUs.", "r²SCAN relaxation (8 atoms, 7×7×7 k-mesh, 4 steps): 7 s on 4 vCPUs (AMD EPYC).", "r²SCAN DFPT electron–phonon coupling with its ground state, Boltzmann resistivity and Eliashberg equations (8 atoms, 6×6×6 k-mesh, 3×3×3 q-mesh, 16×16×16 fine k- and q-mesh): 34 min on 60 vCPUs (Intel Xeon).", "Together these used 34 vCPU-hours."]}}